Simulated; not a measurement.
{"formula": "Ba4IrSn", "space_group": "C2/c", "property": "Bader charges", "method": {"name": "r²SCAN, with Bader's analysis of the density", "program": "our DFT code", "known_error": "In our tests on over 100 crystals, our DFT code's and VASP's mean charges of an element differed by 0.01 e in the median, and by about 0.3 e at most, in perchlorates, where our DFT code's match a calculation with all the electrons."}, "notes": ["Sites are numbered by element in the order of the structure's list, and are given only where an element's atoms differ by 0.05 e or more.", "A Bader charge is not an oxidation state: in a salt it's usually smaller, and in an alloy it also counts how the atoms share the space.", "Our own script averages the atoms' charges, and gives any maximum of the density on a bond between two like atoms of a non-metal or metalloid to those atoms.", "Electrons between the atoms, as in an electride, count as an atom's unless the density has a maximum there.", "The values leave out spin–orbit coupling."], "caution": "The crystal's structure or ground state is in some doubt; see the notes after the results.", "structure": {"cell": {"a": 10.174, "b": 14.986, "c": 7.136, "beta": 118.29}, "sites": [["Ba", "8f", 0.1121, 0.1653, 0.0745], ["Ba", "8f", 0.2147, 0.4333, 0.3186], ["Ir", "4e", 0, 0.9981, 0.25], ["Sn", "4e", 0, 0.633, 0.25]], "relaxed_in": "r²SCAN", "starting_structure": "a calculated one from the Alexandria database"}, "values": {"mean_charges_e": {"Ba": 0.95, "Ir": -1.73, "Sn": -2.07}, "charges_of_unlike_sites_e": {"Ba1": 0.91, "Ba2": 0.99}, "mean_basin_volumes_Å3": {"Ba": 35.8, "Ir": 34.8, "Sn": 61.5}}, "ground_state": {"method": "r²SCAN", "program": "our DFT code", "energy_above_hull_meV_per_atom": 88, "magnetic_order": "ferromagnetic", "kind_of_order_is_decided_in_this_method": false}, "notes_on_the_results": {"notes": ["The remaining notes are on the crystal's structure and ground state.", "The crystal's relaxation moved far from the starting structure.", "The magnetic order is undecided, since a rougher run with opposed spins, which are slight within the atomic spheres, ended near or below parallel spins and wasn't followed up. DFT often gives a metal weak moments that the real one lacks, so this one's may not be real."]}, "run_times": {"this_property": ["Our DFT code, r²SCAN single point with Bader charges (12 atoms, 192 k-points, spin-polarised): 1.9 min on 16 vCPUs (Intel Xeon)."]}}